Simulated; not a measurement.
{"formula": "Sr3Y2Ge3O12", "space_group": "Ia-3d", "property": "lattice thermal conductivity", "of": {"temperature_K": 600}, "method": {"name": "the phonons' Boltzmann equation with three-phonon, four-phonon and isotope scattering, and wave-like tunnelling between branches, on forces from r²SCAN", "program": "The DFT code, phono3py 4.13 and FourPhonon 1.3, with our own scripts for the force constants", "known_error": "In our test of r²SCAN near 300 K on 44 crystals that are bonded in three dimensions, it lay typically 13% above single crystals' measured values and 50% above polycrystals', and one in ten was off by a factor of 2."}, "notes": ["The crystal is taken as perfectly ordered, and any mixing of its elements on one kind of site, as in a solid solution, would usually lower the conductivity, and greatly if their masses differ widely.", "The conductivity is a mean over directions, for the perfect lattice as it is at 0 K, whether or not that survives to this temperature.", "The force constants were fitted to the forces in 18 randomly displaced supercells, with Born charges found by perturbation theory with r²SCAN.", "The strongest bonds set the cubic forces' share, which says little of a loosely held atom.", "The carriers' medians are weighted by the heat that each mode carries, and that of the free path needn't be the product of the other two. These medians follow whichever modes still carry the heat, so more scattering can raise them.", "Branches are counted from the lowest at each wavevector.", "The phonons' mesh has 125 wavevectors, and a listed mode's share of the heat is that of all its equivalent wavevectors together. The modes nearest Γ also stand for the longer waves that the mesh misses, so their shares, and those of the lowest frequencies, depend on the mesh.", "Tunnelling between branches is in the conductivity, and is left out of the shares of the heat and of the medians.", "Wavevectors q are in the reciprocal axes of the conventional cell.", "The remaining notes are on the crystal's structure and ground state.", "The gap in r²SCAN is typically 20 to 30% too narrow, by our tests."], "structure": {"cell": {"a": 13.113}, "sites": [["Sr", "24c", 0.125, 0, 0.25], ["Y", "16a", 0, 0, 0], ["Ge", "24d", 0.375, 0, 0.25], ["O", "96h", 0.0395, 0.0518, 0.659]], "relaxed_in": "r²SCAN", "starting_structure": "a calculated one from the Materials Project"}, "values": {"conductivity_W_per_m_K": 2.3, "isotopically_pure_conductivity_W_per_m_K": 2.5, "conductivity_in_100_nm_grains_W_per_m_K": 2.0, "frequency_below_which_heat_is_carried_in_100_nm_grains_cm-1": {"50%": 63, "90%": 178}, "percent_of_heat_by_the_lowest_three_branches_in_100_nm_grains": 52, "lattice_thermal_diffusivity_mm2_per_s": 0.83, "isochoric_heat_capacity_MJ_per_m3_K": 2.73, "heat_carriers": {"median_free_path_nm": 18, "median_speed_km_per_s": 3.0, "median_lifetime_ps": 4.7, "percent_of_heat_capacity_that_carries_half_the_heat": 0.49}, "frequency_below_which_heat_is_carried_cm-1": {"50%": 52, "90%": 159}, "percent_of_heat_by_frequency_cm-1": {"0 to 25": 8, "25 to 50": 37, "50 to 75": 23, "75 to 100": 11, "100 to 125": 4, "125 to 150": 4, "150 to 175": 3, "175 to 200": 2, "200 to 225": 1, "225 to 250": 1, "over 250": 4}, "percent_of_heat_by_branch": {"1": 23, "2": 28, "3": 9, "4": 2, "5": 8, "6": 1, "7 to 240": 30}, "modes_that_carry_the_most_heat": [{"branch": 2, "at": "q = (1/5, 1/5, 0)", "equivalent_wavevectors": 12, "frequency_cm-1": 28, "speed_km_per_s": 3.8, "lifetime_ps": 18, "percent_of_heat": 11.8}, {"branch": 1, "at": "q = (1/5, 1/5, 0)", "equivalent_wavevectors": 12, "frequency_cm-1": 22, "speed_km_per_s": 3.0, "lifetime_ps": 20, "percent_of_heat": 8.3}, {"branch": 5, "at": "q = (2/5, 1/5, 1/5)", "equivalent_wavevectors": 24, "frequency_cm-1": 74, "speed_km_per_s": 5.3, "lifetime_ps": 3.4, "percent_of_heat": 6.5}, {"branch": 1, "at": "q = (2/5, 1/5, 1/5)", "equivalent_wavevectors": 24, "frequency_cm-1": 41, "speed_km_per_s": 3.2, "lifetime_ps": 9.1, "percent_of_heat": 6.4}, {"branch": 2, "at": "q = (2/5, 1/5, 1/5)", "equivalent_wavevectors": 24, "frequency_cm-1": 44, "speed_km_per_s": 3.5, "lifetime_ps": 7.8, "percent_of_heat": 6.3}, {"branch": 3, "at": "q = (1/5, 1/5, 0)", "equivalent_wavevectors": 12, "frequency_cm-1": 43, "speed_km_per_s": 5.9, "lifetime_ps": 2.7, "percent_of_heat": 4.3}, {"branch": 2, "at": "q = (3/5, 1/5, 0)", "equivalent_wavevectors": 24, "frequency_cm-1": 51, "speed_km_per_s": 3.2, "lifetime_ps": 5.5, "percent_of_heat": 3.5}, {"branch": 3, "at": "q = (2/5, 0, 0)", "equivalent_wavevectors": 6, "frequency_cm-1": 65, "speed_km_per_s": 5.8, "lifetime_ps": 4.9, "percent_of_heat": 3.1}], "heat_capacity_weighted_anharmonic_linewidth_percent_of_frequency": 3.3, "cubic_forces_at_classical_thermal_displacements_percent_of_harmonic": 22, "four_phonon_percent_of_heat_carrying_phonons_scattering": 9, "tunnelling_percent_of_conductivity": 40}, "ground_state": {"method": "r²SCAN", "program": "dft", "energy_above_hull_meV_per_atom": 0, "magnetic_order": "none"}, "notes_on_the_results": {"notes": ["The conductivity would be 6% higher without four-phonon scattering, and 1% higher in the relaxation-time approximation.", "Our own correction for the longest sound waves, which phono3py's mesh samples poorly, gives 9% of the conductivity.", "The grains' walls are taken to scatter every phonon. The conductivity in grains includes 0.91 W/(m K) of tunnelling, which was calculated again with the walls' scattering added to the modes' widths.", "Tunnelling isn't calculated again for the mean values without four-phonon scattering and with one isotope of each element, but is held at 0.91 W/(m K).", "By the fitted force constants, the lowest optical mode at Γ is 72 cm⁻¹, with 48% of its kinetic energy on Sr, 29% on Y, 12% on Ge and 10% on O; and the lowest mode of the waves that double the cell, at N, is 52 cm⁻¹, moving the atoms mostly across the wavevector, with 35% of its kinetic energy on Sr, 24% on Y, 22% on Ge and 19% on O. A mode can be low because its atoms are heavy, so these shares needn't show which atom is held most loosely.", "A separate calculation of its harmonic spectrum, by frozen waves, found no imaginary mode at its own wavevectors."]}, "run_times": {"this_property": ["Drawing of randomly displaced supercells: 7 s on 4 vCPUs (Intel Xeon).", "r²SCAN single point, 22 runs: from 36 s (240 atoms, 2 k-points) to 2.9 min (400 atoms, 2 k-points) on 16 vCPUs (AMD EPYC), summing to 29 min.", "r²SCAN DFPT permittivity and Born charges with their ground state (80 atoms, 2×2×2 k-mesh, further k-points of its own for the field's response): 66 s on 16 vCPUs (AMD EPYC).", "phono3py and FourPhonon, phonon Boltzmann transport with three-phonon scattering and randomly sampled four-phonon processes, after a fit of force constants to given forces (80 atoms, 125 three-phonon q-points): 12 min on 32 vCPUs (AMD EPYC).", "Together these used 14 vCPU-hours."]}}